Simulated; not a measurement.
{"material": "amorphous Si₂N₂O", "defect": "F in place of O", "method": "These results are calculated by density functional theory, in the hybrid HSE06 unless a key names another functional. The film is modelled by 6 periodic cells, with no surface, which were chosen from 32 for a low energy, a wide gap and few dangling bonds. First the learned potential PET-MAD-S 1.6 quenched 1 from the melt at about 60 K/ps, with springs to keep hot anions from pairing; learned NEP potentials quenched 5 from the melt at about 4 K/ps and a chosen density, with springs against gas molecules, and the learned PET-MAD-S 1.6 annealed those. r²SCAN then aged each by keeping whichever of over 100 local disturbances lowered it, and r²SCAN+rVV10 relaxed it to zero stress. Plain r²SCAN then relaxed its atoms once more. Each site is a random O atom of a cell. The film only relaxes about the defect, and isn't melted or annealed with it, so an impurity that was there during growth may be bonded otherwise. Our plane-wave PAW DFT code relaxed each charge at fixed volume and spin, first in r²SCAN (500 eV) from distorted starts and from the neighbouring charges' structures, and then in HSE06 (450 eV) from the best of those, at the k-point (¼, ¼, ¼), with Γ too for the band edges. Spin–orbit coupling and zero-point motion are left out. Charged cells have Kumagai and Oba's correction, and vertical levels that of Gake et al., both in our own code, with the film's dielectric constants from perturbation theory in r²SCAN, at Γ in one to three of its cells.", "known_error": "In our tests, mostly on vacancies, H and main-group guests in oxides and nitrides, a site's thermodynamic level in HSE06 moved by 0.05 eV in VASP at the same structures (root mean square), by 0.2 in a cell four times as large, and by 0.2 with 60% more starts, which moved a mean of six sites by 0.1. Most hardly moved, and a few by 1 eV or more. Those starts moved HSE06's vertical levels by 0.4 eV, and formation energies in both HSE06 and r²SCAN by 0.2, apart from two sites in Si₃N₄. Where we compared them, HSE06's gaps of such cells lay from about 1.5 eV under measured ones (SiO₂ and AlN) to about 1 over (Nb₂O₅), so whether a level near an edge is in a real film's gap isn't settled.", "check_against_measurements": "We found no measured level of an identified defect in an amorphous nitride. In HSE06, eleven vertical levels in amorphous oxides were 0.9 eV from measured absorption, photoemission and detrapping energies (root mean square), which misses our bar of 0.6, though an absorption also has the attraction that these leave out. The error in a change was 1.2 eV, against 2.1 for predicting none. HSE06's thermodynamic levels in two silicate glasses failed against redox potentials in melts: under 80% of pairs were in order, and changes were worse than predicting none. A melt compensates each charge and these cells don't, and the errors follow the defect's charge, by about 1 eV for each unit.", "definitions": "A level is the Fermi level at which two relaxed charges are equal in energy, whatever barrier lies between them. A vertical level keeps the atoms of its first charge, and has no attraction between electron and hole. Each method's edges are its own highest filled and lowest empty levels of the same cell with nothing added. They can be tail states, and they and the film's own traps can lie on the miscoordinated atoms that a fast quench leaves. U is the level at which a charge gains an electron less that at which it loses one. It is given only at sites where every carrier is on or beside the defect, so its mean needn't be the difference of the mean levels. A carrier counts as spread if under about half of it lies in a sphere of 15 atoms' volume. So small a cell can't hold a shallow, hydrogen-like state. A state with no unpaired electron is spin-restricted. Each method has its own state of each charge, which is the lowest that it found, except that one with a spread carrier has to be 0.7 eV lower to count, and one with a carrier trapped elsewhere 0.5 eV. Charges that weren't tried can be lower, as the film itself can trap further carriers. A bond is any contact within 0.45 Å of the covalent radii's sum that no third atom bridges at over 80°. Formation energies have the Fermi level at the method's own valence edge, and exchange atoms with F₂ molecules and O₂ molecules. They leave out what the glass itself gained, where undoing the defect shows a gain. An atom's spin or share is that in its Voronoi cell.", "charges_tried": ["+1", "0", "−1"], "site": "1 of 6", "place_angstrom": [6.84, 0.93, 8.58], "bonds_of_the_O_that_was_there_in_r2scan": "Si at 1.62, Si at 1.63 Å", "the_host_cells_atoms_by_number_of_bonds_in_r2scan": {"N": {"3": 44}, "O": {"2": 22}, "Si": {"4": 44}}, "structure_before_relaxing_made_from_the_r2scan_host": {"lattice_angstrom": [[11.022, -0.137, 0.061], [-0.137, 10.921, 0.035], [0.061, 0.035, 10.791]], "positions_angstrom": {"N1": [3.45, 0.89, 3.95], "N2": [7.99, 3.3, 9.17], "N3": [1.53, 9.65, 4.34], "N4": [6.12, 5.06, 7.89], "N5": [3.49, 0.44, 9.02], "N6": [10.26, 2.83, 3.14], "N7": [5.55, 7.4, 6.23], "N8": [6.37, 1.04, 4.39], "N9": [5.03, 4.61, 10.49], "N10": [3.64, 9.05, 10.58], "N11": [4.93, 0.68, 6.58], "N12": [4.88, 2.7, 8.5], "N13": [4.54, 2.79, 2.05], "N14": [6.62, 2.12, 0.44], "N15": [1.38, 8.79, 1.58], "N16": [0.16, 9.2, 6.72], "N17": [6.08, 4.74, 2.17], "N18": [4.64, 6.94, 9.14], "N19": [0.5, 1.02, 10.42], "N20": [4.67, 9.4, 4.94], "N21": [1.73, 7.89, 9.53], "N22": [10.86, 1.03, 7.78], "N23": [0.22, 6.28, 5.93], "N24": [6.95, 2.76, 6.6], "N25": [2.53, 2.38, 7.16], "N26": [7.3, 9.43, 4.46], "N27": [10.36, 9.59, 9.31], "N28": [8.84, 5.11, 7.34], "N29": [10.56, 7.89, 3.03], "N30": [3.05, 0.75, 0.91], "N31": [2.53, 7.8, 6.18], "N32": [8.3, 6.75, 2.13], "N33": [10.37, 7.36, 0.24], "N34": [9.1, 0.98, 10.05], "N35": [9.21, 7.87, 5.26], "N36": [0.75, 1.43, 5.12], "N37": [8.6, 5.72, 10.04], "N38": [2.05, 6.96, 3.7], "N39": [0.64, 3.85, 7.04], "N40": [9.26, 0.19, 4.24], "N41": [9.79, 4.44, 0.94], "N42": [3.1, 6.57, 0.95], "N43": [4.09, 9.12, 7.78], "N44": [10.11, 7.2, 8.21], "O45": [8.88, 10.09, 6.84], "O46": [9.87, 9.85, 1.2], "O47": [10.54, 3.34, 9.5], "O48": [2.37, 10.61, 6.56], "O49": [6.06, 7.17, 3.55], "O50": [3.49, 4.93, 3.18], "O51": [5.25, 3.57, 4.64], "O52": [3.29, 4.76, 8.22], "O53": [2.64, 5.07, 5.75], "O54": [0.96, 5.16, 2.22], "O55": [7.74, 3.3, 3.99], "O56": [2.48, 2.73, 9.91], "O57": [1.22, 2.88, 1.32], "O58": [0.76, 0.7, 2.84], "O59": [7.61, 0.08, 2.02], "O60": [5.17, 0.2, 2.26], "O61": [9.73, 3.52, 5.61], "O62": [5.55, 10.76, 10.72], "O63": [5.86, 6.99, 0.84], "O64": [9.43, 5.41, 3.97], "O65": [7.38, 7.38, 8.23], "Si66": [5.92, 6.76, 7.84], "Si67": [9.25, 3.81, 4.11], "Si68": [10.39, 4.69, 6.56], "Si69": [5.65, 3.52, 0.91], "Si70": [5.9, 1.73, 7.52], "Si71": [6.59, 2.67, 4.93], "Si72": [6.59, 6.4, 2.18], "Si73": [6.31, 0.56, 1.16], "Si74": [4.82, 4.06, 3.15], "Si75": [1.79, 0.45, 4.12], "Si76": [10.37, 7.54, 6.53], "Si77": [-0.01, 8.1, 9.4], "Si78": [3.89, 10.71, 10.58], "Si79": [7.62, 0.06, 3.66], "Si80": [3.29, 2.1, 8.67], "Si81": [8.79, 9.6, 5.28], "Si82": [3.92, 1.23, 2.32], "Si83": [9.26, 6.14, 0.75], "Si84": [4.81, 4.37, 8.78], "Si85": [4.87, 0.24, 4.88], "Si86": [9.22, 4.12, 10.12], "Si87": [6.03, 8.3, 4.73], "Si88": [10.08, 10.69, 10.61], "Si89": [1.87, 6.44, 5.35], "Si90": [4.15, 8.36, 6.25], "Si91": [1.65, 9.28, 5.99], "Si92": [9.28, 7.0, 3.66], "Si93": [0.86, 2.12, 6.69], "Si94": [7.5, 4.04, 7.65], "Si95": [10.61, 1.26, 3.86], "Si96": [2.34, 4.12, 7.06], "Si97": [3.67, 10.72, 7.55], "Si98": [4.69, 6.29, 10.82], "Si99": [10.53, 1.73, 9.34], "Si100": [10.69, 8.48, 1.47], "Si101": [2.33, 8.04, 0.41], "Si102": [8.66, 6.42, 8.5], "Si103": [7.6, 1.76, 9.76], "Si104": [0.05, 3.86, 1.82], "Si105": [10.28, 10.24, 7.7], "Si106": [1.23, 8.39, 3.25], "Si107": [1.76, 1.75, 0.3], "Si108": [2.42, 5.86, 2.42], "Si109": [3.47, 8.23, 9.07], "F110": [6.84, 0.93, 8.58]}}, "gap_in_hse06_ev": 5.14, "gap_in_r2scan_ev": 4.16, "levels": [{"charges": "+1/0", "above_valence_edge_in_hse06_ev": 3.82, "below_conduction_edge_in_hse06_ev": 1.32, "above_valence_edge_in_r2scan_ev": 2.63, "notes_on_hse06": ["Here the spin changes on the atoms beside the F, and hardly on the F itself."]}, {"charges": "0/−1", "above_valence_edge_in_hse06_ev": 1.77, "below_conduction_edge_in_hse06_ev": 3.37, "above_valence_edge_in_r2scan_ev": 1.62, "notes_on_hse06": ["Here a carrier lies mainly on the film's atoms beyond the defect's first neighbours at charge −1, in a trap that the film has anyway or that the defect made."]}, {"charges": "+1/−1", "above_valence_edge_in_hse06_ev": 2.79, "below_conduction_edge_in_hse06_ev": 2.34, "above_valence_edge_in_r2scan_ev": 2.12, "notes_on_hse06": ["Here a carrier lies mainly on the film's atoms beyond the defect's first neighbours at charge −1, in a trap that the film has anyway or that the defect made."]}], "vertical_levels": [{"from_charge": "0", "to_charge": "+1", "above_valence_edge_in_hse06_ev": 1.36, "below_conduction_edge_in_hse06_ev": 3.77}, {"from_charge": "0", "to_charge": "−1", "above_valence_edge_in_hse06_ev": 5.09, "below_conduction_edge_in_hse06_ev": 0.04}], "states_in_hse06": [{"charge": "+1", "unpaired_electrons": 0, "lowest_of_the_charges_tried_at_fermi_levels": "below 2.79 eV", "formation_energy_in_hse06_ev": -1.3, "formation_energy_in_r2scan_ev": -0.63, "correction_included_in_hse06_ev": 0.28, "bonds_of_the_added_F": "Si at 1.75, Si at 1.76 Å", "unpaired_electrons_tried_in_either_method": [0], "starts": {"HSE06": 2, "r²SCAN": 7}, "largest_force_ev_per_angstrom": 0.023, "relaxed_positions_of_atoms_that_moved_over_0.15_angstrom": {"Si70": [5.79, 1.83, 7.43], "Si103": [7.65, 1.84, 9.88]}}, {"charge": "0", "unpaired_electrons": 1, "carriers": "on or beside the defect", "formation_energy_in_hse06_ev": 2.52, "formation_energy_in_r2scan_ev": 2.0, "bonds_of_the_added_F": "Si at 1.61 Å", "atoms_with_most_spin": [{"atom": "Si103", "spin": 0.51, "from_the_added_atom_angstrom": 2.6, "bonds": "N at 1.69, N at 1.74, N at 1.77 Å"}, {"atom": "F110", "spin": 0.11}], "other_minima": [{"uncorrected_energy_over_this_in_hse06_ev": -0.47, "unpaired_electrons": 1, "carriers": "some trapped elsewhere in the film"}, {"uncorrected_energy_over_this_in_hse06_ev": -0.08, "unpaired_electrons": 1, "carriers": "some trapped elsewhere in the film"}, {"uncorrected_energy_over_this_in_hse06_ev": 0.51, "unpaired_electrons": 1}], "unpaired_electrons_tried_in_either_method": [1], "starts": {"HSE06": 4, "r²SCAN": 14}, "largest_force_ev_per_angstrom": 0.038, "relaxed_positions_of_atoms_that_moved_over_0.15_angstrom": {"N11": [4.79, 0.75, 6.51], "N12": [4.96, 2.58, 8.55], "N14": [6.69, 2.2, 0.59], "F110": [6.74, 0.29, 7.97]}}, {"charge": "−1", "unpaired_electrons": 0, "carriers": "some trapped elsewhere in the film", "lowest_of_the_charges_tried_at_fermi_levels": "above 2.79 eV", "formation_energy_in_hse06_ev": 4.28, "formation_energy_in_r2scan_ev": 3.62, "correction_included_in_hse06_ev": 0.37, "bonds_of_the_added_F": "Si at 1.60 Å", "shortest_new_or_shortened_unbridged_contacts_between_the_films_cations": ["Si86–Si103 at 2.23 Å"], "trapped_pairs": [{"what": "a pair of electrons", "mainly_on": [{"atom": "Si86", "share": 0.16, "from_the_added_atom_angstrom": 5.1, "bonds": "O at 1.67, N at 1.72, N at 1.75, Si at 2.23 Å"}, {"atom": "N34", "share": 0.15, "from_the_added_atom_angstrom": 3.0, "bonds": "Si at 1.72, Si at 1.75, Si at 1.78 Å"}, {"atom": "Si103", "share": 0.12, "from_the_added_atom_angstrom": 3.1, "bonds": "N at 1.66, N at 1.74, N at 1.75, Si at 2.23 Å"}, {"atom": "N2", "share": 0.11, "from_the_added_atom_angstrom": 2.5, "bonds": "Si at 1.66, Si at 1.68, Si at 1.92 Å"}]}], "other_minima": [{"uncorrected_energy_over_this_in_hse06_ev": 1.08, "unpaired_electrons": 0}], "unpaired_electrons_tried_in_either_method": [0, 2], "starts": {"HSE06": 2, "r²SCAN": 16}, "largest_force_ev_per_angstrom": 0.019, "relaxed_positions_of_atoms_that_moved_over_0.15_angstrom": {"N2": [7.41, 2.75, 8.72], "N14": [6.63, 2.21, 0.62], "N24": [6.94, 2.73, 6.41], "N37": [8.67, 5.58, 10.16], "N41": [10.09, 4.63, 1.12], "O50": [3.71, 5.19, 3.3], "O54": [1.22, 5.01, 2.5], "O62": [5.53, 10.89, 10.61], "O65": [7.39, 7.24, 8.34], "Si70": [6.16, 1.76, 7.65], "Si86": [9.38, 4.02, 10.51], "Si94": [7.44, 3.94, 7.53], "Si102": [8.68, 6.26, 8.6], "Si103": [7.95, 2.32, 10.22], "Si104": [0.22, 3.88, 1.96], "Si108": [2.54, 5.94, 2.5], "F110": [6.76, 0.37, 8.18]}}]}